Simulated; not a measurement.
{"formula": "CoRh5", "space_group": "Pmmm", "property": "plasma frequency and Fermi velocity", "method": {"name": "r²SCAN", "program": "The DFT code and BoltzTraP2 26.3.1", "known_error": "In our tests on 28 metals, its plasma frequencies missed the measured ones by 13% in the median and were mostly too high, most of all in the magnets Fe and FeSn, at 1.7 and 2.6 times the measured."}, "notes": ["BoltzTraP2 interpolated the bands from 11288 irreducible k-points. The sums over the Fermi surface are at 300 K, without spin–orbit coupling. The plasma frequency is Drude's, unscreened. All electrons are taken to have one mean free path λ, which isn't calculated. Correlations that make electrons heavier are left out.", "These are the figures of the magnetic order that is given, and can change much with that order.", "The remaining notes are on the crystal's structure and ground state.", "r²SCAN puts the magnetic metals Cr, Fe and Co too low in energy beside many of their compounds, so one that has been made can seem unstable, most of all where that element is among its competing phases.", "r²SCAN can give a metal moments that are too large, or that the real one lacks, and can choose the wrong order."], "caution": "The crystal's structure or ground state is in some doubt; see the notes after the results.", "structure": {"cell": {"a": 2.671, "b": 3.75, "c": 8.006}, "sites": [["Co", "1a", 0, 0, 0], ["Rh", "1h", 0.5, 0.5, 0.5], ["Rh", "2q", 0, 0, 0.3292], ["Rh", "2t", 0.5, 0.5, 0.16]], "relaxed_in": "r²SCAN", "starting_structure": "a calculated one from the Alexandria database"}, "values": {"plasma_frequency_eV": 5.27, "rms_fermi_velocity_1e5_m_per_s": 3.3, "resistivity_times_mean_free_path_1e-16_ohm_m2": 6.57, "lowest_plasma_frequency_eV": 4.14, "highest_plasma_frequency_eV": 6.71, "resistivity_times_mean_free_path_along_best_axis_1e-16_ohm_m2": 4.47, "resistivity_times_mean_free_path_along_worst_axis_1e-16_ohm_m2": 9.51}, "ground_state": {"method": "r²SCAN", "program": "dft", "energy_above_hull_meV_per_atom": 40, "magnetic_order": "antiferromagnetic"}, "notes_on_the_results": {"notes": ["The plasma frequency is 6.71 eV along a, 4.62 along b and 4.14 along c, with a root mean square of 5.27. On their own k-mesh, these sums have 1.30 states per eV and atom at the Fermi level.", "The resistivity times λ is 4.47 × 10⁻¹⁶ Ω m² along a, 7.81 along b and 9.51 along c, with a harmonic mean of 6.57.", "The remaining notes are on the crystal's structure and ground state.", "Another structure of this formula, one from Alexandria in space group P-3m1, lies 5 meV per atom below the crystal."]}, "run_times": {"this_property": ["r²SCAN single point with band energies, 59 runs (12 atoms, 560 k-points, spin-polarised): from 30 s (bands at 337 k-points) to 2.9 min (bands at 342 k-points) on 16 vCPUs, summing to 84 min.", "BoltzTraP2, band interpolation and Boltzmann transport, 4 runs (12 atoms): from 7 s (40 bands, 100 irreducible k-points) to 25 s (42 bands, 1,547 irreducible k-points) on 4 vCPUs (AMD EPYC), summing to 50 s.", "BoltzTraP2, band interpolation and Boltzmann transport, 2 runs (12 atoms, 42 bands): 81 s (4,050 irreducible k-points) and 9.7 min (11,288 irreducible k-points) on 32 vCPUs (AMD EPYC).", "Together these used 28 vCPU-hours."]}}